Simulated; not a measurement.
{"material": "amorphous SiO₂/largely crystalline HfO₂ with an oxide layer of 75% Al and 25% Eu", "family": "dipole layers between amorphous silica and largely crystalline hafnia", "design": {"dopant": "Eu", "codopant": "Al", "share": 75}, "added_cations_1e14_per_cm2": {"Al": 5.44, "Eu": 1.81}, "method": "Learned potentials made this structure. NEP89 quenched the two films, and PET-MAD relaxed them, and then, with every mass set to 25 u, melted the middle of the stack at 5000 K, held it at 3200 K for 4.5 ps, cooled it to 1400 K in 9 ps and then to 100 K, and relaxed it. r²SCAN in VASP at 420 eV (PAW, Γ point, dipole correction) then relaxed it for up to 12 steps, towards 0.12 eV/Å. Atoms tagged 0 stayed where the potentials put them, and those tagged 2 moved as one body. A threshold shift is the vacuum step of a blank, which is the same stack with a layer of HfO₂, less this stack's. The learned potential is poor for open 4f shells, so it melted Y in place of Eu, and only the DFT relaxation tells the two apart. There Eu is trivalent, with its 4f electrons held in the core, so their levels are left out of the gap. Our DFT code has no PAW file of Eu, Gd or Yb with 4f in the core, so VASP calculated these cells. The undoped ones are our DFT code's.", "check_against_measurements": "This method missed its check: for six elements, differences between mean shifts were 0.32 V off, where 0.25 was allowed and predicting no change gives 0.44. That supports a large change's direction, and not its size. The other quantities are unchecked. Measured with Al alone, in other stacks: +40 mV for each 10¹⁴/cm² (Suarez-Segovia et al., IEEE Electron Device Letters), and +0.12 V for 0.56 nm of its oxide (Zheng et al., IEEE Transactions on Electron Devices, 2022). No measured shift was compared for Eu.", "limits": "There is no silicon channel, gate metal or fixed charge, and the layer was put at the interface by hand. The potentials have no explicit long-range electrostatics. PET-MAD's energies favour large dipoles more than r²SCAN's do, so it probably exaggerates differences between layers. The slab's free faces can set its gap. The melt's height is fixed by an assumed volume for each oxide, which the added thickness mostly repeats.", "note": "This is one small glass. Its step scatters from glass to glass by 0.6 to 1.2 V, depending on the layer, so only the mean of many is a prediction. A state's shares are of its weight inside VASP's PAW spheres, and another division would give other shares.", "zero_of_the_shifts": "The blank only adds HfO₂ to HfO₂, which should shift nothing, yet its vacuum step lies 0.26 ± 0.05 V from that of the stack with no layer, for an unknown cause. So the zero of these shifts is unsure by about that much, and those from the blank were mostly more negative than the measured ones.", "threshold_shift_of_all_cells_V": {"mean": 0.061, "standard_error": 0.088, "cells": 125, "mean_from_the_stack_with_no_layer": 0.329}, "r2SCAN": {"vacuum_step_hafnia_less_silica_eV": -1.112, "slab_gap_eV": 4.166, "highest_filled_state_shares": {"O": 0.92, "Si": 0.0, "Hf": 0.08, "Eu": 0.0, "Al": 0.0}, "lowest_empty_state_shares": {"O": 0.18, "Si": 0.0, "Hf": 0.81, "Eu": 0.01, "Al": 0.01}, "threshold_shift_V": -0.584, "largest_force_left_eV_per_angstrom": 0.078, "dopants": {"Al": {"effective_coordination_number": 3.97, "oxygen_bond_angstrom": 1.765, "share_of_its_oxygens_on_Si": 0.32, "share_of_its_oxygens_on_Hf": 0.53}, "Eu": {"effective_coordination_number": 5.28, "oxygen_bond_angstrom": 2.328, "share_of_its_oxygens_on_Si": 0.55, "share_of_its_oxygens_on_Hf": 0.55}}, "Si_O_Si_bridges": 42, "oxygens_on_one_Si": 12, "O_O_bonds": 0}, "structure_from_the_learned_potentials": {"cell_angstrom": [10.5, 10.5, 29.0], "elements": "O O O O O Si Si O O O O O O O Si O O Si O O O Si Si Si Si O O Si O O O Si O Si O O O O O O O Si O O O Si O Si O O Si Si O O Si O Si O O Si Si O O O Si O Si O O Si O Si O O O O Hf Hf O Hf Hf O O O O O O O O Hf O O Hf Hf O Hf O Hf Hf O O O Hf O Hf Hf O Hf O Hf O O O O Hf O Hf Hf O Hf O Hf O Hf O O O O O O O O O O O O O O O Hf Hf Hf O O O O Eu Al O O Eu Al O O O Al O O O O Al O Al Al", "tags": "00010000110000011110000101110100111110010010011010111110110100111001111021121221221111122221212221111121122211212212122211121112221211222121211211111111111111111111", "positions_angstrom": [[8.595, 2.858, 5.35], [7.49, 2.323, 7.66], [4.572, 2.184, 7.945], [3.271, 4.631, 15.986], [8.938, 7.068, 8.602], [7.246, 3.088, 6.251], [4.482, 1.883, 6.356], [7.182, 4.684, 6.534], [7.931, 3.766, 12.093], [4.427, 1.942, 10.7], [0.291, 10.341, 8.015], [3.583, 8.041, 5.898], [9.866, 8.601, 6.309], [5.073, 6.066, 6.462], [10.054, 2.414, 5.952], [5.687, 7.835, 17.998], [2.511, 6.04, 12.29], [4.65, 3.04, 9.472], [2.98, 10.381, 10.486], [5.875, 2.416, 5.672], [7.478, 7.368, 6.5], [3.532, 6.531, 6.502], [8.811, 2.454, 8.582], [5.437, 8.37, 11.092], [6.568, 6.095, 7.037], [8.727, 3.734, 9.542], [1.645, 8.278, 10.071], [2.929, 0.497, 14.464], [2.935, 6.519, 8.023], [3.673, 4.373, 9.592], [10.207, 0.818, 5.614], [3.209, 9.513, 6.486], [0.314, 4.48, 12.259], [0.442, 8.52, 11.13], [0.767, 9.389, 12.441], [1.484, 10.144, 14.764], [9.015, 1.146, 9.509], [2.65, 5.409, 5.689], [6.499, 6.269, 8.658], [6.155, 3.618, 9.909], [4.184, 0.282, 6.11], [2.167, 3.931, 6.23], [1.246, 5.537, 10.026], [8.343, 9.506, 8.127], [10.048, 2.59, 7.562], [7.616, 6.894, 9.633], [3.542, 0.534, 12.969], [9.527, 10.202, 9.024], [7.728, 5.774, 10.796], [0.786, 3.398, 5.526], [3.923, 6.288, 13.06], [0.419, 9.101, 14.017], [9.782, 9.293, 10.319], [4.292, 8.113, 9.988], [1.029, 5.739, 11.633], [2.064, 4.099, 7.864], [3.001, 9.018, 9.633], [3.575, 7.068, 14.47], [1.741, 9.798, 5.89], [7.55, 4.13, 10.58], [8.673, 8.107, 7.333], [3.147, 9.31, 8.088], [0.031, 7.039, 11.648], [5.346, 9.934, 11.521], [7.752, 2.088, 14.326], [3.262, 2.797, 5.825], [2.335, 5.307, 8.935], [6.93, 8.123, 10.466], [7.263, 0.694, 13.694], [4.111, 0.529, 11.443], [7.876, 1.661, 15.969], [0.245, 10.005, 6.425], [3.965, 2.732, 23.583], [10.354, 6.37, 16.759], [3.216, 9.563, 18.5], [1.523, 2.731, 23.644], [2.074, 10.284, 17.117], [2.673, 4.481, 23.218], [9.173, 7.98, 21.629], [0.533, 7.382, 18.303], [0.084, 6.23, 22.119], [9.214, 9.736, 23.579], [0.088, 6.033, 19.87], [5.108, 2.091, 16.186], [5.428, 6.348, 20.03], [3.724, 10.162, 15.652], [5.638, 2.579, 20.022], [9.213, 2.735, 23.582], [6.772, 2.733, 23.636], [2.672, 0.981, 23.217], [6.452, 0.983, 21.818], [6.131, 5.934, 15.541], [7.919, 4.482, 23.21], [2.062, 4.684, 19.708], [1.523, 9.729, 23.642], [0.086, 2.732, 22.113], [9.175, 0.989, 21.626], [1.784, 3.119, 16.322], [4.573, 2.32, 18.175], [8.917, 8.064, 18.333], [1.158, 4.35, 17.998], [0.502, 9.515, 18.376], [2.672, 7.98, 23.219], [2.017, 7.814, 16.892], [7.352, 1.225, 19.759], [5.334, 6.233, 22.109], [6.448, 4.483, 21.82], [7.919, 7.982, 23.211], [5.498, 9.319, 20.08], [4.085, 8.058, 19.373], [3.925, 0.983, 21.632], [6.749, 9.743, 15.93], [6.772, 6.233, 23.635], [3.965, 9.735, 23.589], [5.217, 4.162, 15.509], [3.924, 7.987, 21.632], [7.14, 7.865, 19.448], [7.922, 0.983, 23.209], [1.201, 0.982, 21.828], [0.088, 9.73, 22.112], [9.419, 9.429, 14.441], [9.546, 4.374, 19.134], [2.47, 6.677, 19.313], [5.335, 2.732, 22.11], [6.13, 0.899, 18.203], [9.208, 3.803, 17.099], [0.315, 3.145, 20.04], [1.199, 4.483, 21.832], [1.525, 6.23, 23.65], [3.968, 6.233, 23.586], [7.958, 3.167, 19.538], [6.773, 9.734, 23.637], [7.853, 5.802, 19.262], [8.013, 9.76, 19.874], [9.17, 4.489, 21.627], [3.921, 4.487, 21.629], [9.214, 6.232, 23.591], [5.766, 4.046, 17.601], [1.2, 7.977, 21.83], [1.861, 6.386, 15.514], [5.334, 9.734, 22.114], [6.291, 4.553, 19.424], [8.885, 0.966, 18.29], [6.45, 7.984, 21.82], [0.463, 1.554, 16.615], [6.89, 8.071, 13.988], [5.394, 8.021, 15.746], [9.406, 3.981, 13.106], [0.794, 4.542, 15.236], [2.604, 2.013, 14.87], [6.978, 5.94, 13.482], [7.682, 9.599, 14.373], [3.667, 3.867, 19.064], [0.823, 7.565, 14.348], [5.043, 7.213, 12.218], [6.35, 0.843, 16.443], [6.697, 3.329, 14.376], [2.77, 1.629, 17.654], [8.88, 5.24, 14.299], [9.28, 2.528, 14.037], [9.32, 2.004, 16.921], [4.805, 4.991, 13.436], [9.262, 9.778, 18.594], [9.688, 5.007, 15.842]]}, "structure_after_r2SCAN": {"cell_angstrom": [10.5, 10.5, 29.0], "elements": "O O O O O Si Si O O O O O O O Si O O Si O O O Si Si Si Si O O Si O O O Si O Si O O O O O O O Si O O O Si O Si O O Si Si O O Si O Si O O Si Si O O O Si O Si O O Si O Si O O O O Hf Hf O Hf Hf O O O O O O O O Hf O O Hf Hf O Hf O Hf Hf O O O Hf O Hf Hf O Hf O Hf O O O O Hf O Hf Hf O Hf O Hf O Hf O O O O O O O O O O O O O O O Hf Hf Hf O O O O Eu Al O O Eu Al O O O Al O O O O Al O Al Al", "tags": "00010000110000011110000101110100111110010010011010111110110100111001111021121221221111122221212221111121122211212212122211121112221211222121211211111111111111111111", "positions_angstrom": [[8.595, 2.858, 5.35], [7.49, 2.323, 7.66], [4.572, 2.184, 7.945], [3.445, 4.832, 15.958], [8.938, 7.068, 8.602], [7.246, 3.088, 6.251], [4.482, 1.883, 6.356], [7.182, 4.684, 6.534], [8.089, 3.779, 12.073], [4.446, 2.009, 10.688], [0.291, 10.341, 8.015], [3.583, 8.041, 5.898], [9.866, 8.601, 6.309], [5.073, 6.066, 6.462], [10.054, 2.414, 5.952], [5.862, 8.151, 17.964], [2.606, 6.168, 12.233], [4.677, 3.078, 9.456], [3.031, 10.434, 10.482], [5.875, 2.416, 5.672], [7.478, 7.368, 6.5], [3.532, 6.531, 6.502], [8.811, 2.454, 8.582], [5.503, 8.464, 11.067], [6.568, 6.095, 7.037], [8.739, 3.76, 9.507], [1.694, 8.329, 10.108], [2.982, 0.704, 14.438], [2.935, 6.519, 8.023], [3.693, 4.402, 9.572], [10.207, 0.818, 5.614], [3.209, 9.513, 6.486], [0.457, 4.547, 12.265], [0.48, 8.585, 11.149], [0.809, 9.502, 12.422], [1.544, 10.375, 14.718], [9.007, 1.146, 9.504], [2.65, 5.409, 5.689], [6.499, 6.269, 8.658], [6.185, 3.646, 9.927], [4.184, 0.282, 6.11], [2.167, 3.931, 6.23], [1.266, 5.598, 10.024], [8.343, 9.506, 8.127], [10.048, 2.59, 7.562], [7.622, 6.899, 9.625], [3.611, 0.647, 12.953], [9.527, 10.202, 9.024], [7.738, 5.789, 10.796], [0.786, 3.398, 5.526], [4.001, 6.407, 13.032], [0.503, 9.29, 14.021], [9.8, 9.298, 10.316], [4.359, 8.19, 9.968], [1.116, 5.83, 11.633], [2.064, 4.099, 7.864], [3.041, 9.063, 9.64], [3.642, 7.224, 14.409], [1.741, 9.798, 5.89], [7.596, 4.136, 10.59], [8.673, 8.107, 7.333], [3.147, 9.31, 8.088], [0.083, 7.104, 11.684], [5.412, 10.03, 11.485], [7.908, 2.305, 14.313], [3.262, 2.797, 5.825], [2.335, 5.307, 8.935], [6.984, 8.158, 10.447], [7.425, 0.939, 13.624], [4.157, 0.603, 11.429], [8.024, 1.886, 15.955], [0.245, 10.005, 6.425], [4.208, 3.08, 23.506], [10.467, 6.609, 16.775], [3.371, 9.877, 18.501], [1.767, 3.079, 23.567], [2.248, 10.659, 17.149], [2.916, 4.828, 23.141], [9.416, 8.328, 21.552], [0.716, 7.67, 18.249], [0.328, 6.578, 22.042], [9.457, 10.083, 23.502], [0.311, 6.349, 19.813], [5.254, 2.343, 16.175], [5.674, 6.681, 19.975], [3.775, 10.396, 15.65], [5.868, 2.924, 19.97], [9.456, 3.083, 23.505], [7.015, 3.08, 23.56], [2.915, 1.328, 23.14], [6.696, 1.331, 21.741], [6.238, 6.174, 15.482], [8.162, 4.83, 23.134], [2.288, 5.016, 19.643], [1.767, 10.077, 23.565], [0.33, 3.08, 22.036], [9.419, 1.336, 21.549], [1.965, 3.389, 16.292], [4.777, 2.642, 18.166], [9.099, 8.381, 18.29], [1.401, 4.694, 17.926], [0.686, 9.793, 18.318], [2.915, 8.327, 23.142], [2.226, 7.989, 16.898], [7.577, 1.555, 19.707], [5.578, 6.581, 22.032], [6.692, 4.831, 21.743], [8.163, 8.329, 23.134], [5.704, 9.646, 20.022], [4.288, 8.382, 19.336], [4.168, 1.331, 21.555], [6.837, 10.025, 15.862], [7.016, 6.581, 23.558], [4.209, 10.083, 23.512], [5.38, 4.381, 15.473], [4.167, 8.334, 21.555], [7.336, 8.187, 19.396], [8.165, 1.331, 23.132], [1.444, 1.329, 21.751], [0.331, 10.078, 22.036], [9.503, 9.624, 14.44], [9.758, 4.701, 19.07], [2.699, 6.993, 19.315], [5.578, 3.08, 22.033], [6.325, 1.21, 18.194], [9.409, 4.052, 17.054], [0.55, 3.501, 19.972], [1.442, 4.831, 21.755], [1.769, 6.578, 23.573], [4.211, 6.581, 23.509], [8.183, 3.496, 19.485], [7.016, 10.081, 23.56], [8.068, 6.118, 19.186], [8.206, 10.082, 19.829], [9.413, 4.836, 21.55], [4.165, 4.834, 21.552], [9.457, 6.58, 23.514], [5.989, 4.315, 17.546], [1.444, 8.324, 21.753], [2.005, 6.596, 15.525], [5.577, 10.081, 22.037], [6.51, 4.877, 19.356], [9.09, 1.271, 18.257], [6.694, 8.331, 21.743], [0.66, 1.81, 16.621], [6.97, 8.344, 13.902], [5.448, 8.283, 15.715], [9.53, 4.126, 13.101], [0.952, 4.797, 15.218], [2.715, 2.233, 14.834], [7.104, 6.178, 13.415], [7.777, 9.847, 14.325], [3.908, 4.216, 19.008], [0.931, 7.773, 14.392], [5.114, 7.335, 12.203], [6.499, 1.107, 16.445], [6.871, 3.561, 14.366], [2.964, 1.972, 17.647], [9.04, 5.438, 14.247], [9.457, 2.726, 14.103], [9.499, 2.268, 16.855], [4.897, 5.124, 13.421], [9.459, 10.083, 18.56], [9.843, 5.267, 15.802]]}, "run_times": ["melt and quench of 2 cells with the learned potential PET-MAD, 64 runs (164 atoms): 3,118 to 6,490 s each on 4 vCPUs (AMD EPYC).", "r²SCAN relaxation in VASP, 128 runs (164 atoms): 824 to 10,440 s each on 16 vCPUs (AMD EPYC, Intel Xeon).", "HSE06 single point in VASP, 4 runs (164 atoms): 1,146 to 2,116 s each on 16 vCPUs (AMD EPYC)."]}